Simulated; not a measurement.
{"formula": "Cs2PdH4", "space_group": "P4_2/mnm", "property": "spin–orbit splittings at the band edges", "method": {"name": "r²SCAN with spin–orbit coupling", "program": "dft", "known_error": "In our tests on 11 semiconductors with no atom heavier than tellurium, r²SCAN's split-off energies were typically 5% under the measured ones (in Carrier and Wei, arXiv:cond-mat/0403409), while its gaps are usually too narrow, and its spin splittings have had only one test against measurement (Sakano et al., arXiv:1205.3005)."}, "notes": ["The bands, and so the gap, were made self-consistent with spin–orbit coupling, with no atom moved.", "The crystal has an inversion, which with time reversal keeps every level twofold, so no band's spins are split.", "The remaining notes are on the crystal's structure and ground state.", "The gap in r²SCAN+rVV10 is typically 20 to 30% too narrow, by our tests."], "values": {"r²SCAN_gap_without_the_coupling_eV": 3.22, "r²SCAN_gap_with_the_coupling_eV": 3.18, "valence_top_at": "Γ", "conduction_bottom_at": "Γ", "valence_spin_splitting_meV": 0, "valence_spin_splitting_coefficient_α_eV_Å": 0, "conduction_spin_splitting_meV": 0, "conduction_spin_splitting_coefficient_α_eV_Å": 0}, "structure": {"cell": {"a": 6.139, "c": 8.751}, "sites": [["Cs", "4d", 0, 0.5, 0.25], ["Pd", "2a", 0, 0, 0], ["H", "4e", 0, 0, 0.1883], ["H", "4f", 0.19, 0.19, 0]], "relaxed_in": "r²SCAN+rVV10", "starting_structure": "a calculated one from the Materials Project"}, "ground_state": {"method": "r²SCAN+rVV10", "program": "dft", "energy_above_hull_meV_per_atom": 0, "magnetic_order": "none"}, "notes_on_the_results": {"notes": ["Without the coupling, neither edge is a threefold level that lies clear of the other bands, so no split-off energy is given."]}, "run_times": {"this_property": ["r²SCAN single point, 2 runs (14 atoms): 6 s (36 k-points) and 9 s (108 k-points) on 4 vCPUs (AMD EPYC).", "r²SCAN single point with band energies, 2 runs (14 atoms, 36 k-points): 5 s (bands at 10 k-points) and 14 s (bands at 42 k-points) on 4 vCPUs (AMD EPYC).", "r²SCAN+SOC single point with band energies (14 atoms, 36 k-points, with a search for the band edges): 1.8 min on 16 vCPUs (AMD EPYC).", "Together these used 31 vCPU-minutes."]}}